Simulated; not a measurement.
{"material": "amorphous SiO₂/largely crystalline HfO₂ with an oxide layer of 75% Ge and 25% Mg", "family": "dipole layers between amorphous silica and largely crystalline hafnia", "design": {"dopant": "Mg", "codopant": "Ge", "share": 75}, "added_cations_1e14_per_cm2": {"Ge": 5.44, "Mg": 1.81}, "method": "Learned potentials made this structure. NEP89 quenched the two films, and PET-MAD relaxed them, and then, with every mass set to 25 u, melted the middle of the stack at 5000 K, held it at 3200 K for 4.5 ps, cooled it to 1400 K in 9 ps and then to 100 K, and relaxed it. r²SCAN at 500 eV (PAW, Γ point, dipole correction) then relaxed it for up to 12 steps, towards 0.12 eV/Å. Atoms tagged 0 stayed where the potentials put them, and those tagged 2 moved as one body. The undoped stacks' and crystalline oxides' values were calculated beforehand in the DFT code, with the same PAW files. A threshold shift is the vacuum step of a blank, which is the same stack with a layer of HfO₂, less this stack's.", "check_against_measurements": "This method missed its check: for six elements, differences between mean shifts were 0.32 V off, where 0.25 was allowed and predicting no change gives 0.44. That supports a large change's direction, and not its size. The other quantities are unchecked. No measured shift was compared for Ge.", "limits": "There is no silicon channel, gate metal or fixed charge, and the layer was put at the interface by hand. The potentials have no explicit long-range electrostatics. PET-MAD's energies favour large dipoles more than r²SCAN's do, so it probably exaggerates differences between layers. The slab's free faces can set its gap. The melt's height is fixed by an assumed volume for each oxide, which the added thickness mostly repeats.", "note": "This is one small glass. Its step scatters from glass to glass by 0.6 to 1.2 V, depending on the layer, so only the mean of many is a prediction. A state's shares are as the DFT code divides it among the atoms, and another division would give other shares.", "zero_of_the_shifts": "The blank only adds HfO₂ to HfO₂, which should shift nothing, yet its vacuum step lies 0.26 ± 0.05 V from that of the stack with no layer, for an unknown cause. So the zero of these shifts is unsure by about that much, and those from the blank were mostly more negative than the measured ones. This layer's mean shift is negative from the blank and positive from the stack with no layer, so the calculation doesn't show which way it moves a threshold.", "threshold_shift_of_all_cells_V": {"mean": -0.193, "standard_error": 0.07, "cells": 127, "mean_from_the_stack_with_no_layer": 0.063}, "r2SCAN": {"vacuum_step_hafnia_less_silica_eV": -3.031, "slab_gap_eV": 2.687, "highest_filled_state_shares": {"Si": 0.04, "O": 0.94, "Hf": 0.0, "Ge": 0.01, "Mg": 0.01}, "lowest_empty_state_shares": {"Si": 0.01, "O": 0.48, "Hf": 0.41, "Ge": 0.1, "Mg": 0.0}, "threshold_shift_V": 0.889, "largest_force_left_eV_per_angstrom": 0.099, "dopants": {"Ge": {"effective_coordination_number": 4.24, "oxygen_bond_angstrom": 1.789, "share_of_its_oxygens_on_Si": 0.43, "share_of_its_oxygens_on_Hf": 0.48}, "Mg": {"effective_coordination_number": 3.73, "oxygen_bond_angstrom": 2.0, "share_of_its_oxygens_on_Si": 0.67, "share_of_its_oxygens_on_Hf": 0.0}}, "Si_O_Si_bridges": 38, "oxygens_on_one_Si": 20, "O_O_bonds": 0}, "structure_from_the_learned_potentials": {"cell_angstrom": [10.5, 10.5, 29.0], "elements": "Si Si O O O Si O Si Si O O Si O O Si O O O O O O Si O O Si Si Si Si O O O Si O O O O Si O Si O O O O O Si O O O Si O O Si O Si O O Si O O O Si O Si O O O O O Si O Si O Hf O Hf O O O O O O O O O Hf Hf Hf Hf O O O O O O O Hf Hf Hf O O O O O Hf Hf O O O O Hf O Hf O O O Hf O Hf Hf O Hf O O Hf O O O O Hf Hf Hf O Hf O O O O O Hf O Hf O O O O O O Ge Ge O O O O O O Ge Ge Mg O Ge Ge Mg O O O O", "tags": "1101001110111000010010110100001001100010000000110111110001011111001110111111111111212121212221121122212222212222121221221212122121211121211112221111111111111111111111", "positions_angstrom": [[8.462, 6.844, 12.186], [5.73, 7.546, 9.566], [6.332, 1.3, 5.259], [2.654, 4.042, 16.188], [5.314, 8.679, 8.466], [4.929, 1.329, 6.113], [1.678, 3.629, 13.75], [7.909, 4.045, 10.709], [7.321, 5.459, 16.811], [9.841, 3.925, 6.986], [4.85, 1.821, 11.881], [1.2, 8.15, 15.838], [1.197, 3.536, 11.431], [1.359, 10.039, 5.506], [8.41, 9.022, 7.453], [3.289, 8.158, 5.686], [5.456, 6.79, 6.482], [8.206, 5.594, 11.197], [3.045, 9.826, 7.698], [9.927, 9.384, 7.024], [4.518, 6.611, 10.074], [8.284, 3.799, 7.448], [2.901, 2.098, 10.128], [5.228, 6.58, 15.074], [10.483, 0.13, 6.151], [6.748, 7.103, 14.755], [7.74, 1.018, 6.033], [6.879, 6.454, 7.177], [4.402, 2.863, 6.193], [0.426, 1.409, 7.021], [8.754, 3.06, 11.721], [3.821, 6.833, 6.465], [3.861, 0.31, 5.422], [6.302, 3.822, 10.996], [8.47, 0.028, 16.198], [8.003, 7.577, 6.848], [0.567, 2.962, 7.412], [3.082, 6.84, 7.943], [1.313, 2.355, 10.268], [7.867, 2.301, 7.02], [8.279, 9.181, 9.045], [9.19, 0.723, 5.28], [6.716, 6.516, 8.796], [3.444, 5.372, 5.838], [4.472, 10.071, 8.472], [1.948, 3.514, 6.838], [6.871, 8.497, 15.655], [3.859, 4.255, 12.07], [2.856, 9.693, 6.068], [7.201, 7.105, 13.221], [0.578, 0.953, 10.582], [3.465, 5.8, 9.143], [6.398, 8.353, 10.762], [5.237, 3.377, 12.123], [8.104, 3.951, 9.039], [0.556, 2.949, 9.03], [3.469, 4.04, 6.788], [7.872, 6.117, 15.461], [7.447, 10.14, 6.815], [1.256, 8.361, 14.236], [2.143, 2.91, 15.074], [6.741, 6.693, 17.744], [2.344, 4.756, 11.725], [9.848, 6.565, 13.015], [3.98, 4.497, 8.293], [5.157, 0.792, 7.646], [2.334, 5.313, 10.165], [4.27, 10.432, 10.039], [3.694, 1.022, 11.083], [7.414, 4.981, 6.752], [7.798, 9.218, 10.585], [7.752, 0.204, 11.016], [7.583, 6.148, 19.7], [0.752, 8.199, 18.652], [5.884, 8.657, 17.945], [5.223, 10.135, 16.289], [9.098, 7.647, 19.648], [5.947, 1.872, 19.891], [8.545, 2.811, 15.014], [2.474, 2.558, 19.967], [6.299, 4.308, 16.305], [9.46, 10.435, 19.918], [2.423, 9.485, 23.732], [8.456, 2.343, 17.966], [2.421, 2.8, 22.207], [2.287, 3.87, 18.335], [5.921, 8.049, 22.213], [9.468, 9.087, 18.043], [4.172, 6.646, 21.727], [4.534, 9.882, 18.83], [9.423, 9.481, 23.737], [7.671, 9.168, 21.92], [2.421, 1.424, 23.679], [9.42, 2.543, 20.136], [7.412, 9.858, 18.48], [4.174, 0.135, 23.304], [3.747, 5.899, 16.251], [9.658, 1.63, 16.44], [2.422, 6.675, 23.682], [0.672, 9.168, 21.917], [0.674, 6.647, 21.726], [2.645, 7.702, 20.107], [0.671, 3.918, 21.914], [5.922, 2.801, 22.207], [7.673, 0.134, 23.305], [2.419, 4.233, 23.734], [7.67, 6.648, 21.726], [0.524, 5.033, 18.167], [4.17, 1.397, 21.723], [7.672, 5.384, 23.306], [0.674, 1.396, 21.721], [9.422, 2.8, 22.207], [0.473, 2.671, 18.17], [5.923, 4.229, 23.736], [5.933, 7.762, 19.907], [4.171, 5.384, 23.308], [7.673, 1.396, 21.722], [2.644, 8.935, 18.453], [0.672, 5.384, 23.305], [9.422, 6.671, 23.68], [0.556, 1.11, 19.578], [4.172, 3.919, 21.919], [2.382, 5.251, 19.831], [9.422, 8.05, 22.211], [2.245, 0.029, 19.636], [4.175, 9.171, 21.916], [9.422, 1.42, 23.676], [5.915, 5.133, 20.028], [2.423, 8.051, 22.21], [4.067, 1.174, 19.624], [0.673, 0.135, 23.303], [7.017, 0.37, 13.756], [4.278, 6.219, 19.646], [0.862, 2.082, 15.606], [5.921, 9.478, 23.741], [4.035, 4.949, 18.001], [9.422, 4.231, 23.734], [3.767, 1.919, 17.735], [7.822, 1.142, 19.55], [6.145, 1.769, 15.909], [0.635, 6.458, 19.647], [5.923, 1.419, 23.674], [7.672, 3.919, 21.917], [5.919, 6.67, 23.682], [1.968, 6.096, 12.582], [2.16, 9.259, 16.561], [8.784, 8.224, 11.433], [0.939, 0.02, 12.043], [9.61, 3.852, 18.764], [2.677, 0.396, 12.199], [5.954, 3.558, 13.602], [0.075, 0.238, 17.721], [4.107, 7.462, 17.803], [3.424, 1.836, 14.971], [9.434, 5.123, 20.097], [6.926, 10.312, 15.33], [4.462, 1.284, 16.242], [10.466, 2.972, 12.93], [10.315, 0.892, 13.083], [0.86, 7.439, 12.816], [6.829, 3.142, 15.04], [8.323, 1.134, 12.491], [2.018, 6.741, 16.115], [8.333, 4.927, 17.955], [0.923, 8.79, 11.683], [10.164, 8.195, 16.376]]}, "structure_after_r2SCAN": {"cell_angstrom": [10.5, 10.5, 29.0], "elements": "Si Si O O O Si O Si Si O O Si O O Si O O O O O O Si O O Si Si Si Si O O O Si O O O O Si O Si O O O O O Si O O O Si O O Si O Si O O Si O O O Si O Si O O O O O Si O Si O Hf O Hf O O O O O O O O O Hf Hf Hf Hf O O O O O O O Hf Hf Hf O O O O O Hf Hf O O O O Hf O Hf O O O Hf O Hf Hf O Hf O O Hf O O O O Hf Hf Hf O Hf O O O O O Hf O Hf O O O O O O Ge Ge O O O O O O Ge Ge Mg O Ge Ge Mg O O O O", "tags": "1101001110111000010010110100001001100010000000110111110001011111001110111111111111212121212221121122212222212222121221221212122121211121211112221111111111111111111111", "positions_angstrom": [[8.512, 6.844, 12.142], [5.73, 7.545, 9.56], [6.332, 1.3, 5.259], [2.76, 3.844, 16.188], [5.314, 8.679, 8.466], [4.929, 1.329, 6.113], [1.652, 3.467, 13.831], [7.94, 4.047, 10.696], [7.488, 5.323, 16.764], [9.841, 3.925, 6.986], [4.885, 1.811, 11.859], [1.298, 7.967, 15.851], [1.257, 3.53, 11.439], [1.359, 10.039, 5.506], [8.41, 9.022, 7.453], [3.289, 8.158, 5.686], [5.456, 6.79, 6.482], [8.273, 5.595, 11.156], [3.045, 9.826, 7.698], [9.927, 9.384, 7.024], [4.52, 6.608, 10.078], [8.284, 3.799, 7.448], [2.926, 2.097, 10.111], [5.328, 6.432, 15.071], [10.483, 0.13, 6.151], [6.835, 6.966, 14.723], [7.74, 1.018, 6.033], [6.879, 6.454, 7.177], [4.402, 2.863, 6.193], [0.426, 1.409, 7.021], [8.782, 3.054, 11.711], [3.821, 6.833, 6.465], [3.861, 0.31, 5.422], [6.338, 3.849, 11.029], [8.56, -0.145, 16.182], [8.003, 7.577, 6.848], [0.567, 2.962, 7.412], [3.082, 6.84, 7.943], [1.339, 2.357, 10.254], [7.867, 2.301, 7.02], [8.279, 9.181, 9.045], [9.19, 0.723, 5.28], [6.716, 6.516, 8.796], [3.444, 5.372, 5.838], [4.472, 10.071, 8.472], [1.948, 3.514, 6.838], [6.95, 8.351, 15.64], [3.893, 4.248, 12.094], [2.856, 9.693, 6.068], [7.246, 7.034, 13.188], [0.599, 0.962, 10.597], [3.483, 5.808, 9.124], [6.404, 8.33, 10.768], [5.271, 3.357, 12.127], [8.104, 3.951, 9.039], [0.556, 2.949, 9.03], [3.469, 4.04, 6.788], [7.988, 5.991, 15.398], [7.447, 10.14, 6.815], [1.334, 8.239, 14.265], [2.212, 2.709, 15.083], [6.947, 6.559, 17.723], [2.397, 4.757, 11.666], [9.887, 6.57, 12.987], [3.98, 4.497, 8.293], [5.157, 0.792, 7.646], [2.34, 5.324, 10.136], [4.27, 10.414, 10.042], [3.715, 1.022, 11.07], [7.414, 4.981, 6.752], [7.782, 9.22, 10.574], [7.694, 0.204, 11.013], [7.72, 5.936, 19.668], [0.878, 7.974, 18.675], [6.008, 8.481, 17.877], [5.34, 10.002, 16.287], [9.263, 7.42, 19.748], [6.071, 1.655, 19.91], [8.637, 2.685, 15.034], [2.593, 2.316, 19.965], [6.427, 4.199, 16.293], [9.579, 10.218, 19.923], [2.55, 9.19, 23.717], [8.568, 2.164, 17.963], [2.548, 2.506, 22.191], [2.42, 3.646, 18.314], [6.047, 7.755, 22.197], [9.597, 8.873, 18.086], [4.298, 6.352, 21.711], [4.669, 9.676, 18.821], [9.549, 9.186, 23.721], [7.798, 8.874, 21.904], [2.547, 1.13, 23.664], [9.542, 2.3, 20.126], [7.532, 9.64, 18.486], [4.3, -0.159, 23.288], [3.857, 5.706, 16.225], [9.752, 1.442, 16.404], [2.548, 6.381, 23.666], [0.798, 8.874, 21.901], [0.801, 6.353, 21.71], [2.773, 7.445, 20.093], [0.798, 3.624, 21.898], [6.048, 2.507, 22.191], [7.799, -0.16, 23.29], [2.546, 3.939, 23.718], [7.796, 6.354, 21.71], [0.654, 4.821, 18.152], [4.297, 1.103, 21.707], [7.799, 5.09, 23.29], [0.801, 1.102, 21.705], [9.548, 2.506, 22.191], [0.593, 2.464, 18.172], [6.05, 3.935, 23.72], [6.052, 7.516, 19.895], [4.298, 5.09, 23.292], [7.8, 1.102, 21.706], [2.778, 8.705, 18.459], [0.799, 5.09, 23.289], [9.549, 6.377, 23.664], [0.68, 0.888, 19.551], [4.299, 3.624, 21.903], [2.518, 5.004, 19.822], [9.548, 7.756, 22.195], [2.371, -0.194, 19.611], [4.301, 8.876, 21.9], [9.548, 1.126, 23.66], [6.07, 4.898, 19.971], [2.549, 7.757, 22.194], [4.188, 0.954, 19.599], [0.799, -0.159, 23.287], [7.1, 0.323, 13.774], [4.428, 5.986, 19.617], [1.022, 1.809, 15.689], [6.048, 9.184, 23.725], [4.154, 4.755, 17.976], [9.549, 3.937, 23.718], [3.864, 1.734, 17.733], [7.941, 0.928, 19.531], [6.231, 1.677, 15.949], [0.775, 6.212, 19.631], [6.049, 1.124, 23.658], [7.799, 3.624, 21.901], [6.046, 6.376, 23.666], [2.0, 6.041, 12.587], [2.249, 9.069, 16.598], [8.797, 8.254, 11.432], [0.975, 0.023, 12.047], [9.728, 3.63, 18.738], [2.701, 0.418, 12.202], [5.995, 3.476, 13.624], [0.148, 0.034, 17.723], [4.257, 7.26, 17.78], [3.539, 1.689, 14.938], [9.544, 4.866, 20.082], [7.024, 10.167, 15.311], [4.565, 1.145, 16.216], [10.486, 2.964, 12.899], [10.333, 0.87, 13.09], [0.912, 7.407, 12.798], [6.912, 3.012, 15.026], [8.367, 1.112, 12.447], [2.132, 6.563, 16.117], [8.51, 4.761, 17.885], [0.977, 8.786, 11.711], [10.267, 7.992, 16.413]]}, "run_times": ["melt and quench of 2 cells with the learned potential PET-MAD, 64 runs (166 atoms): 1,960 to 6,501 s each on 4 vCPUs (AMD EPYC, Intel Xeon).", "r²SCAN relaxation, 128 runs (166 atoms): 92 to 930 s each on 16 vCPUs (AMD EPYC, Intel Xeon).", "HSE06 single point, 4 runs (166 atoms): 463 to 975 s each on 16 vCPUs (AMD EPYC, Intel Xeon)."]}